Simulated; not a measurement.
{"formula": "In7Cr9S24", "space_group": "Cm", "property": "effective masses", "method": {"name": "r²SCAN without spin–orbit coupling or phonons, as the bare bands' conductivity masses, averaged over each edge's carriers at 300 K", "program": "The DFT code and BoltzTraP2 26.3.1", "known_error": "We have no test on magnets or on bands as narrow as its holes', whose masses depend strongly on the functional, and whose real carriers often hop as small polarons."}, "notes": ["A carrier's mass is the harmonic mean over directions.", "The distance to the next band is the least at one k-point, among the states within 0.1 eV of the edge.", "Spin–orbit coupling on its heavy atoms can change the masses markedly.", "The moments are held in their order, which a real crystal may have lost at 300 K. Another order, even of nearly the same energy, can halve or double a heavy mass.", "Values are capped at 50 mₑ. A heavier mass is only rough, and the interpolation's noise can make it far too light.", "The remaining notes are on the crystal's structure and ground state.", "r²SCAN can choose the wrong magnetic order, or give one to a crystal that really has none."], "caution": "Some of these results are doubtful; see the notes after them.", "values": {"electron_mass_mₑ": 0.69, "electron_masses_by_direction_mₑ": {"at 16° from the normal to the ab plane": 0.38, "at 16° from a": 0.67, "along b": 5.4}, "electron_density_of_states_mass_mₑ": 0.7, "effective_density_of_conduction_states_at_300_K_per_cm3": 1.5e+19, "distance_to_the_next_conduction_band_of_its_spin_eV": 0.31, "hole_mass_mₑ": 3.2, "hole_masses_by_direction_mₑ": {"along c": 1.1, "normal to the bc plane": 16, "along b": "over 50"}, "hole_density_of_states_mass_mₑ": 2.9, "effective_density_of_valence_states_at_300_K_per_cm3": 1.2e+20, "distance_to_the_next_valence_band_of_its_spin_eV": 0.11}, "structure": {"cell": {"a": 12.611, "b": 22.011, "c": 7.273, "beta": 124.75}, "sites": [["In", "2a", 0, 0, 0], ["In", "2a", 0.2465, 0, 0.7464], ["In", "2a", 0.612, 0, 0.8876], ["In", "4b", 0.245, 0.3329, 0.7427], ["In", "4b", 0.3607, 0.2421, 0.3553], ["Cr", "2a", 0.6253, 0, 0.367], ["Cr", "4b", 0.1271, 0.165, 0.3663], ["Cr", "4b", 0.1273, 0.1659, 0.8798], ["Cr", "4b", 0.3671, 0.0863, 0.3571], ["Cr", "4b", 0.37, 0.4176, 0.3733], ["S", "2a", 0.3671, 0, 0.575], ["S", "2a", 0.3882, 0, 0.1588], ["S", "2a", 0.859, 0, 0.5851], ["S", "2a", 0.8689, 0, 0.1507], ["S", "4b", 0.1029, 0.4236, 0.5941], ["S", "4b", 0.1059, 0.0913, 0.6051], ["S", "4b", 0.1147, 0.2376, 0.1123], ["S", "4b", 0.118, 0.2379, 0.6135], ["S", "4b", 0.1359, 0.0917, 0.1292], ["S", "4b", 0.1405, 0.42, 0.1624], ["S", "4b", 0.3555, 0.1577, 0.5896], ["S", "4b", 0.3559, 0.1591, 0.1071], ["S", "4b", 0.3868, 0.3391, 0.1577], ["S", "4b", 0.3892, 0.3373, 0.6151]], "relaxed_in": "r²SCAN", "starting_structure": "a calculated one from the Materials Project"}, "ground_state": {"method": "r²SCAN", "program": "dft", "energy_above_hull_meV_per_atom": 6, "magnetic_order": "antiferromagnetic"}, "notes_on_the_results": {"notes": ["Holes: 1.15 mₑ along c, 15.8 normal to the bc plane and 310 along b, with a harmonic mean of 3.20. Their density-of-states mass, with all bands and valleys, is 2.87 mₑ. At the edge's own wavevector, the next band of its spin lies 0.17 eV lower. Among the states within 0.1 eV of the edge, that vertical distance falls to about 0.11 eV.", "The gap of these bands, 0.79 eV, is well under HSE06's, 1.48, but HSE06 can overstate the gaps of such compounds, so either may be the nearer.", "The magnetic cell is twice as large as the crystal's primitive cell. That folds the bands, so the next band can be the same one, brought from another wavevector.", "The remaining notes are on the crystal's structure and ground state.", "Without a U, the gap in r²SCAN of a compound with moments on an open d shell can be several times too narrow."]}, "run_times": {"this_property": ["r²SCAN single point with band energies, 9 runs (80 atoms, 24 k-points, spin-polarised): from 3.3 min (bands at 17 k-points) to 15 min (bands at 108 k-points) on 16 vCPUs (AMD EPYC), summing to 1.8 h.", "BoltzTraP2, band interpolation and Boltzmann transport (80 atoms, 18 bands, 195 irreducible k-points): 3 s on 4 vCPUs (AMD EPYC).", "Together these used 30 vCPU-hours."]}}